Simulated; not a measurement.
{"formula": "K2Cu3Zn(PO4)3F", "space_group": "P2_1/m", "property": "a calculation that gave no result", "of": {"calculation": "magnetocrystalline anisotropy", "settings": {"functional": "r2SCAN", "self-consistent": false}}, "method": {"name": "magnetocrystalline anisotropy, for the crystal as relaxed in r²SCAN+U (U = 3 eV on Cu)", "program": "dft"}, "notes": ["The remaining notes are on the crystal's structure and ground state.", "In our tests on ten oxides and oxychlorides of divalent Cu, the gap in r²SCAN with a U missed measured ones by 0.4 eV on average, and was from 1.0 too narrow to 0.4 too wide.", "r²SCAN+U can choose the wrong magnetic order, or give one to a crystal that really has none."], "structure": {"cell": {"a": 4.893, "b": 14.351, "c": 7.878, "beta": 90.09}, "sites": [["K", "2a", 0, 0, 0], ["K", "2e", 0.0518, 0.25, 0.3604], ["Cu", "2c", 0, 0, 0.5], ["Cu", "4f", 0.4377, 0.6382, 0.3546], ["Zn", "2e", 0.5334, 0.25, 0.045], ["P", "2e", 0.0281, 0.25, 0.817], ["P", "4f", 0.4964, 0.5664, 0.7071], ["O", "2e", 0.3474, 0.25, 0.8236], ["O", "2e", 0.921, 0.25, 1.0008], ["O", "4f", 0.0616, 0.6617, 0.2787], ["O", "4f", 0.1917, 0.5771, 0.6607], ["O", "4f", 0.3308, 0.0786, 0.46], ["O", "4f", 0.4169, 0.1401, 0.1652], ["O", "4f", 0.4454, 0.5299, 0.2159], ["F", "2e", 0.5582, 0.25, 0.5076]], "relaxed_in": "r²SCAN+U (U = 3 eV on Cu)", "starting_structure": "a measured one from the Crystallography Open Database"}, "ground_state": {"method": "r²SCAN+U", "program": "dft", "energy_above_hull_meV_per_atom": 0, "magnetic_order": "antiferromagnetic"}, "notes_on_the_results": {"notes": ["The anisotropy is not settled, since second variation couldn't be solved, and self-consistent runs alone aren't made for an order of so low a symmetry. The finest k-mesh has 20 points, with a smearing of 0.05 eV."]}, "run_times": {"this_calculation": ["r²SCAN single point with force-theorem magnetic anisotropy, stopped by an error (44 atoms, 20 k-points, spin-polarised): 2.0 min on 16 vCPUs (AMD EPYC).", "r²SCAN single point (44 atoms, 20 k-points, spin-polarised): 47 s on 16 vCPUs (AMD EPYC).", "pymatgen, Ewald sums of magnetic dipoles: 1 s on 4 vCPUs (Intel Xeon).", "Together these used 45 vCPU-minutes."]}}